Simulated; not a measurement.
{"formula": "Ba3CaBi2O9", "space_group": "Immm", "property": "elastic stiffness", "method": {"name": "r²SCAN, from the stresses under small strains with the atoms relaxed, at 0 K", "program": "dft", "known_error": "In our tests of r²SCAN on semiconductors and insulators without moments, the bulk modulus was typically 6% from the measured one (167 crystals), and the shear modulus 4%, mostly too high (57)."}, "notes": ["The values leave out spin–orbit coupling."], "caution": "Some of these results are doubtful; see the notes after them.", "structure": {"cell": {"a": 6.078, "b": 8.56, "c": 18.268}, "sites": [["Ba", "4g", 0, 0.2411, 0], ["Ba", "8l", 0, 0.2528, 0.3316], ["Ca", "4i", 0, 0, 0.1666], ["Bi", "2b", 0, 0.5, 0.5], ["Bi", "2c", 0.5, 0.5, 0], ["Bi", "4j", 0.5, 0, 0.3332], ["O", "4h", 0, 0.2444, 0.5], ["O", "8l", 0, 0.2631, 0.1591], ["O", "8m", 0.2452, 0, 0.4193], ["O", "8m", 0.2555, 0, 0.2555], ["O", "8m", 0.2624, 0, 0.0793]], "relaxed_in": "r²SCAN", "starting_structure": "a calculated one from the Materials Project"}, "values": {"bulk_modulus_GPa": null, "shear_modulus_GPa": null, "young_modulus_GPa": null, "poisson_ratio": null, "elastically_stable": null, "elastic_constants_GPa": null, "density_g_per_cm3": 7.09}, "ground_state": {"method": "r²SCAN", "program": "dft", "energy_above_hull_meV_per_atom": 0, "magnetic_order": "none"}, "notes_on_the_results": {"notes": ["A strain of about 1% moves atoms by up to 0.39 Å, and that cell ends about 7 meV per atom below the relaxed crystal. So the crystal is unstable, or only a small barrier keeps it from a lower structure, and there are no reliable elastic constants. Atoms of the site O1, counting that element's sites in the structure's order, move furthest, one of them roughly along c, under the strain ε₁ = −1%, ε₄ = −1.5% (x along a and y in the plane of a and b).", "A linear fit to the stresses all the same gives, in GPa, C₁₁ = 191, C₁₂ = 59.5, C₁₃ = 73.5, C₂₂ = 222, C₂₃ = 59.6, C₃₃ = 192, C₄₄ = 61.0, C₅₅ = 63.8, C₆₆ = 47.7 (atoms relaxed under strains of about 1%, x along a and y in the plane of a and b). Hill's mean of those gives a bulk modulus of 110 GPa and a shear modulus of 61.3 GPa. These numbers may be far off, and don't count as results.", "That fit includes the lower structure's stress, so its numbers aren't this crystal's.", "The remaining notes are on the crystal's structure and ground state.", "At its size, the gap in r²SCAN is typically 20 to 40% too narrow, by our tests, and can be under half the real one."]}, "run_times": {"this_property": ["r²SCAN relaxation in a fixed cell for the elastic constants, 6 runs (30 atoms, 48 k-points): from 42 s (8 steps) to 50 s (9 steps) on 16 vCPUs (AMD EPYC), summing to 4.5 min."]}}